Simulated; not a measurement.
{"formula": "Ba4SrTe5", "space_group": "R-3m", "property": "Seebeck coefficient against doping and temperature", "of": {"carriers": "electrons"}, "method": {"name": "Boltzmann equation at a constant relaxation time, on HSE06's bands with spin–orbit coupling, as our own script fitted them to its levels and r²SCAN's", "program": "The DFT code and BoltzTraP2 26.3.1", "known_error": "In our only tests with gaps over 1 eV in r²SCAN, on three oxides and TiCoSb, whose gaps reach 2.2 eV, it fell short of all 14 measured coefficients, typically by a third. Our checks add no k-points between the lines that a note describes, so a value can occasionally be off by several times what they show, above all where many bands cross near an edge, as in a supercell."}, "notes": ["Each mass is that of one parabolic band with as many electrons and the same conductivity or Seebeck coefficient.", "The values without an axis are for grains of all orientations side by side.", "While one sign of carrier conducts, the coefficient depends on how the relaxation time changes with energy, and not on its length. The second set of values has scattering in proportion to the density of states, which in doped crystals missed measurements by more, nearly always falling short, and sometimes had the wrong sign.", "Doping only moves the Fermi level in the static crystal's bands, which is crude at 10²¹ per cm³. Phonon drag and polarons are left out, and whether the crystal can be so doped or so heated isn't calculated.", "The remaining notes are on the crystal's structure and ground state.", "The gap in r²SCAN+rVV10 is typically 20 to 30% too narrow, by our tests.", "With spin–orbit coupling a gap in r²SCAN+rVV10 is usually too narrow, so it needn't be nearer the real one than the gap without."], "caution": "Some of these results are doubtful; see the notes after them.", "values": {"net_doping_per_cm3": [1e+18, 1e+19, 1e+20, 1e+21], "seebeck_coefficient_microvolt_per_K": {"300 K": [-484, -288, -115, -31], "600 K": [-568, -371, -181, -59], "900 K": [-619, -421, -228, -85]}, "seebeck_coefficient_with_scattering_by_density_of_states_microvolt_per_K": {"300 K": [-439, -245, -81, -16], "600 K": [-524, -327, -142, -33], "900 K": [-574, -377, -186, -52]}, "seebeck_coefficient_by_axis_microvolt_per_K": {"a": {"300 K": [-485, -289, -117, -29], "600 K": [-574, -377, -188, -56], "900 K": [-626, -428, -236, -83]}, "c": {"300 K": [-481, -285, -109, -43], "600 K": [-555, -357, -164, -70], "900 K": [-601, -403, -209, -95]}}, "conductivity_over_relaxation_time_1e18_per_ohm_m_s": {"300 K": [0.075, 0.74, 7.2, 53], "600 K": [0.07, 0.7, 6.7, 54], "900 K": [0.065, 0.65, 6.3, 54]}, "conductivity_over_relaxation_time_by_axis_1e18_per_ohm_m_s": {"a": {"300 K": [0.076, 0.75, 7.4, 63], "600 K": [0.073, 0.73, 7.1, 63], "900 K": [0.07, 0.7, 6.9, 63]}, "c": {"300 K": [0.073, 0.72, 6.9, 33], "600 K": [0.064, 0.64, 6.0, 35], "900 K": [0.056, 0.55, 5.2, 37]}}, "undoped_seebeck_coefficient_microvolt_per_K": {"900 K": -342}, "undoped_seebeck_coefficient_with_scattering_by_density_of_states_microvolt_per_K": {"900 K": -325}, "undoped_seebeck_coefficient_by_axis_microvolt_per_K": {"a": {"900 K": -349}, "c": {"900 K": -326}}, "undoped_conductivity_over_relaxation_time_1e18_per_ohm_m_s": {"900 K": 3e-05}, "undoped_conductivity_over_relaxation_time_by_axis_1e18_per_ohm_m_s": {"a": {"900 K": 3.3e-05}, "c": {"900 K": 2.6e-05}}, "undoped_carriers_of_each_sign_per_cm3": {"900 K": 290000000000000.0}, "fermi_level_above_the_conduction_band_bottom_eV": {"300 K": [-0.08, -0.02, 0.07, 0.37], "600 K": [-0.22, -0.1, 0.05, 0.36], "900 K": [-0.37, -0.19, 0.0, 0.35]}, "conductivity_mass_in_electron_masses": {"300 K": [0.38, 0.38, 0.39, 0.53], "600 K": [0.4, 0.4, 0.42, 0.52], "900 K": [0.43, 0.43, 0.44, 0.52]}, "seebeck_mass_in_electron_masses": {"300 K": [0.93, 0.93, 0.92, 1.1], "600 K": [0.89, 0.89, 0.88, 1.0], "900 K": [0.88, 0.88, 0.88, 1.0]}, "highest_power_factor_over_relaxation_time_1e10_W_per_m_K2_s": {"300 K": 9.7, "600 K": 23, "900 K": 40}, "doping_at_that_power_factor_per_cm3": {"300 K": 7e+19, "600 K": 1e+20, "900 K": 1e+21}, "seebeck_coefficient_at_that_power_factor_microvolt_per_K": {"300 K": -140, "600 K": -155, "900 K": -85}, "with_a_coefficient_of_at_least_100_microvolt_per_K": {"highest_power_factor_over_relaxation_time_1e10_W_per_m_K2_s": {"900 K": 39}, "doping_at_that_power_factor_per_cm3": {"900 K": 3e+20}, "seebeck_coefficient_at_that_power_factor_microvolt_per_K": {"900 K": -141}}, "gap_of_these_bands_eV": 2.0}, "structure": {"cell": {"a": 4.91, "c": 60.21}, "sites": [["Ba", "6c", 0, 0, 0.2007], ["Ba", "6c", 0, 0, 0.398], ["Sr", "3a", 0, 0, 0], ["Te", "3b", 0, 0, 0.5], ["Te", "6c", 0, 0, 0.0987], ["Te", "6c", 0, 0, 0.3026]], "relaxed_in": "r²SCAN+rVV10", "starting_structure": "a guess, made by putting other elements into another crystal's structure, and relaxing or resizing it with learned potentials"}, "ground_state": {"method": "r²SCAN+rVV10", "program": "dft", "energy_above_hull_meV_per_atom": 5, "magnetic_order": "none"}, "notes_on_the_results": {"notes": ["The bands are r²SCAN's, corrected by a fit to HSE06's own levels at 34 k-points. Near the edges the fit misses a point that is left out of it by about 2 meV, on average.", "The bands have a gap of 2.00 eV, against a gap of 1.70 eV in r²SCAN with spin–orbit coupling.", "The sums count the calculated bands' states within 1.2 eV of the band edges, with BoltzTraP2's limit on the Fermi function's argument (fd._FD_XMAX) set to 60. For the second set, our script finds the mean squared velocity at each energy in bins of 0.005 meV, on up to eight randomly shifted k-meshes.", "BoltzTraP2 interpolated the bands from 966 k-points that symmetry leaves distinct, and misses further points near the edges by about 2 meV. The crystal's lattice planes lie up to 20.1 Å apart, so each k-point near a band edge was put on a line of 16 across the zone, at right angles to those planes. As a check, the sums were repeated with lines of half as many, and with a Fourier series that is smoother from one line to the next, each time with other random shifts. That changes the given tables of Seebeck coefficients and conductivities by 5% or less, with a coefficient's size taken as at least 86 μV/K and at most 500.", "The undoped values hang on the gap, and the coefficient above all on the assumption that electrons and holes have the same relaxation time. At 900 K they hold only for a perfect crystal, since a real one's defects can outnumber so few carriers. At 300 and 600 K so few carriers cross the gap that they aren't given.", "The highest power factor is sought among the dopings of 10¹⁷ to 10²¹ per cm³ that give the coefficient the carriers' own sign, and leave the Fermi level within 0.5 eV of the gap. At 900 K it is still rising at one of those limits. At 900 K its coefficient is under 100 μV/K in size, so the carriers' own conduction of heat would leave a poor thermoelectric.", "The remaining notes are on the crystal's structure and ground state.", "Learned potentials relaxed some other structures of this formula and put them higher, and DFT didn't calculate them, so one may still be lower."]}, "run_times": {"this_property": ["r²SCAN single point, 2 runs (10 atoms): 7 s (25 k-points) and 14 s (121 k-points) on 4 vCPUs (AMD EPYC).", "r²SCAN single point with band energies, 3 runs (10 atoms, 25 k-points): from 11 s (bands at 21 k-points) to 21 s (bands at 37 k-points) on 4 vCPUs (AMD EPYC), summing to 53 s.", "r²SCAN+SOC single point with band energies, 4 runs (10 atoms, 25 k-points): from 12 s (bands at 4 k-points) to 1.7 min (bands at 79 k-points) on 16 vCPUs (Intel Xeon), summing to 3.5 min.", "Gaussian-process model of a hybrid's correction to the bands, 3 runs: 1 s each on 4 vCPUs (AMD EPYC), summing to 3 s.", "HSE06+SOC single point with band energies, 3 runs (10 atoms, 16 k-points, light settings): from 2.2 min (bands at 9 k-points) to 3.8 min (bands at 12 k-points) on 32 vCPUs (Intel Xeon), summing to 8.6 min.", "r²SCAN+SOC single point with band energies, 8 runs (10 atoms, 25 k-points, bands at 102 k-points): 77 s to 2.5 min each on 16 vCPUs (Intel Xeon), summing to 15 min.", "BoltzTraP2, band interpolation and Boltzmann transport, 3 runs (10 atoms, 12 bands): from 8 s (490 irreducible k-points) to 38 s (966 irreducible k-points) on 4 vCPUs (AMD EPYC), summing to 81 s.", "Together these used 9.7 vCPU-hours."]}}